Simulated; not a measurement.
{"formula": "HoTi2Ga4", "space_group": "I4/mmm", "property": "magnetic ground state among collinear orders", "method": {"name": "r²SCAN", "program": "our DFT code", "known_error": "On metals with no moment on V to Ni or in an f shell in our tests, it told rightly whether a magnet has a net moment or is an antiferromagnet in 4 of 7, gave moments to 7 of 18 that have no magnetic order, and made weak magnets' moments several times too large. Its competing phases and elements may have used one too. Put on one zero, their energies agreed within 0.13 meV per atom in nine of ten, but about one magnetic run in fifty ended in another state."}, "notes": ["The moments are spins alone, and a site's is that within a sphere whose radius is about 0.4 of its atom's shortest bond.", "Ho is calculated as trivalent, with its 4f electrons held in the core, so their moment and levels are left out. Its PAW file is pslibrary's, regenerated with an added f projector that was set by agreement with VASP.", "r²SCAN can give a metal moments that are too large, or that the real one lacks, and can choose the wrong order."], "caution": "Some of these results are doubtful; see the notes after them.", "structure": {"cell": {"a": 6.659, "c": 5.534}, "sites": [["Ho", "2a", 0, 0, 0], ["Ti", "4d", 0, 0.5, 0.25], ["Ga", "8h", 0.3053, 0.3053, 0]], "relaxed_in": "r²SCAN", "starting_structure": "a calculated one from the Materials Project"}, "values": {"magnetic_order_without_4f_moments": "antiferromagnetic", "kind_of_order_is_decided_in_this_method": true, "net_moment_without_4f_moments_μB_per_formula_unit": 0.0, "site_moments_without_4f_moments_μB": {"Ti": [0.75, -0.75]}, "list_of_orders": [{"order": "the ground state's order (spins opposed in none of the Ti–Ti pairs at 2.76 Å and all at 4.71 Å)", "energy_meV_per_magnetic_atom": -12.7}, {"order": "spins opposed in none of the Ti–Ti pairs at 2.76 Å and 3/4 at 4.71 Å", "energy_meV_per_magnetic_atom": -9.6}, {"order": "spins opposed in none of the Ti–Ti pairs at 2.76 Å and half at 4.71 Å", "energy_meV_per_magnetic_atom": -9.0}, {"order": "parallel spins", "energy_meV_per_magnetic_atom": 0}, {"order": "spins opposed in all of the Ti–Ti pairs at 2.76 Å and none at 4.71 Å (0.3 μB on Ti)", "energy_meV_per_magnetic_atom": 22}]}, "measured": ["The measured magnetic order of its Ho atoms is ferromagnetic, by neutron diffraction (Saad et al., 2018). The calculation holds the 4f electrons of Ho in the core, and so leaves out their moments.", "A real order can be non-collinear, or repeat over a longer distance than any of the few arrangements that are calculated."], "ground_state": {"method": "r²SCAN", "program": "our DFT code", "energy_above_hull_meV_per_atom": 13}, "notes_on_the_results": {"notes": ["By their coarse meshes of k-points, the list's energies can be several meV off.", "Spins are parallel out to 2.77 Å, and opposed in all of the Ti–Ti pairs at 4.71 Å and in all at 5.46 Å. The spins form alternating (100) layers, 3.3 Å apart.", "This is the lowest state found from 12 collinear starts. The list's distances and energies, per Ti, are from rougher runs with fewer k-points, on the structure relaxed from parallel spins. With the two compared states relaxed and with the full k-points, this state lies 12.5 meV per Ti below parallel spins. The list leaves out further states, from +12.2 up."]}}